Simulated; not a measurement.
{"formula": "KAgHfTe2Se", "space_group": "P2_1/m", "property": "point defect", "of": {"defect": "Se on Te's site", "site": ["Te", "2e", 0.4067, 0.25, 0.6268]}, "method": {"name": "HSE06 supercell at one k-point, with the atoms held where r²SCAN+rVV10 left them after a search in PBEsol, and corrected for its size", "program": "VASP 6.6.1, with our DFT code for the band gap and the permittivities, and pydefect 0.10.1 for the correction"}, "notes": ["Charges from +2 to −2 were calculated, in a supercell of 48 atoms whose images lie 10.9 Å apart. There, at one mean-value k-point, away from Γ, VASP relaxed 16 defect structures with PBEsol, and then, with r²SCAN+rVV10, the best at each charge that the defect held. A relaxation stops, often at its first step in the second functional, once it is predicted to gain under 4 meV more in the first or 8 meV in the second, and that gain is counted. One that runs out of steps may have up to 50 meV left. The size correction (after Kumagai and Oba) uses a static permittivity of 9 to 25 by axis, from our DFT code's perturbation theory with r²SCAN. That functional gives this crystal a direct gap of only 0.35 eV, so the permittivity is a rough one, from a coarse k-mesh that avoids the points of high symmetry. Of two sites it is on the one that is lowest at a charge of 0, by 0.12 eV in PBEsol. Its other charges were started only there, and on another site its levels may differ.", "An electron that might trap itself beside it wasn't sought. Only the nearest neighbours are listed, so longer bonds may be left out.", "The remaining notes are on the crystal's structure and ground state.", "r²SCAN+rVV10 puts Cu's and Ag's filled d levels too high, so such a compound's gap is typically 0.6 to 1.1 eV too narrow, and can close."], "values": {"host_band_gap_eV": 0.62, "stable_charges": [0], "transition_levels": []}, "structure": {"cell": {"a": 8.557, "b": 4.096, "c": 10.297, "beta": 109.94}, "sites": [["K", "2e", 0.2404, 0.25, 0.2254], ["Ag", "2e", 0.4261, 0.25, 0.8989], ["Hf", "2e", 0.8219, 0.25, 0.3454], ["Te", "2e", 0.4067, 0.25, 0.6268], ["Te", "2e", 0.7803, 0.25, 0.0597], ["Se", "2e", 0.9594, 0.25, 0.627]], "relaxed_in": "r²SCAN+rVV10", "starting_structure": "a calculated one from the Open Quantum Materials Database"}, "ground_state": {"method": "r²SCAN+rVV10", "program": "our DFT code", "energy_above_hull_meV_per_atom": 0, "magnetic_order": "none"}, "notes_on_the_results": {"notes": ["VASP then ran HSE06 on one of the defect's structures and on the perfect cell, with the atoms held. Those are the states that were stable in r²SCAN or might become so, and the hybrid hasn't tested any other charge. The valence-band top is the perfect cell's highest level, moved by r²SCAN's step from its k-point to the true top, and the gap of 0.6 eV is HSE06's by our DFT code. These values leave out spin–orbit coupling, which narrows the ground state's gap by 0.04 eV.", "The defect is neutral at every Fermi level, with no level found in the gap. No positive state was found to be stable in the gap. No negative state was found to be stable in the gap.", "Counting from the valence-band top, the study from r²SCAN+rVV10's energies, in the same gap, has no level in the gap.", "At a charge of 0, it has 1 Ag at 2.63 Å, 2 Hf at 2.69 Å and 2 K at 3.54 Å, where Te had 1 Ag at 2.75 Å, 2 Hf at 2.91 Å and 2 K at 3.53 Å."], "on_the_method": {"known_error": "This sort of defect wasn't checked systematically, but donors' levels deeper than 0.1 eV were 0.3 eV from measured ones on average, and anion vacancies' 0.5 eV."}}, "run_times": {"this_property": ["Our DFT code, r²SCAN single point, 2 runs (12 atoms): 18 s (32 k-points) and 43 s (120 k-points) on 4 vCPUs (Intel Xeon).", "Our DFT code, r²SCAN single point with band energies, 2 runs (12 atoms, 72 k-points): 15 s (bands at 120 k-points) and 21 s (bands at 37 k-points) on 16 vCPUs.", "Our DFT code, r²SCAN single point with band energies (12 atoms, 70 k-points, bands at 4 k-points): 27 s on 4 vCPUs (Intel Xeon).", "Our DFT code, HSE06 single point with band energies, 2 runs (12 atoms, 48 k-points): 6.0 min (bands at 3 k-points) and 6.5 min (bands at 5 k-points) on 16 vCPUs (Intel Xeon).", "Our DFT code, HSE06 single point (12 atoms, 48 k-points): 2.9 min on 16 vCPUs (Intel Xeon).", "Our DFT code, r²SCAN DFPT permittivity and Born charges with their ground state (12 atoms, 30 k-points): 5.8 min on 16 vCPUs (Intel Xeon).", "Our DFT code, r²SCAN DFPT Γ-point phonons with their ground state (12 atoms, 30 k-points): 23 min on 16 vCPUs (Intel Xeon).", "pydefect, finite-size charge corrections, 12 runs: 2 to 3 s each on 4 vCPUs (Intel Xeon), summing to 26 s.", "Its runs, timed or not, include those on the perfect crystal, and the semilocal search for the defect's structures."]}}